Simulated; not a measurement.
{"formula": "Cd3Se2S", "space_group": "Cc", "property": "band gap under pressure", "method": {"name": "r²SCAN+rVV10, from cells of slightly less and more volume with the shape and atoms relaxed, at 0 K", "program": "dft", "known_error": "In our tests of r²SCAN on nine mostly stiff crystals without moments, the gap's dE/d ln V was on average 1.0 eV from the measured one and its dE/dP 7 meV per GPa, though a soft crystal's error per GPa can be many times that."}, "notes": ["The remaining notes are on the crystal's structure and ground state.", "The gap in r²SCAN+rVV10 is typically 20 to 30% too narrow, by our tests."], "values": {"gap_slope_with_pressure_meV_per_GPa": 39.6, "gap_slope_with_log_volume_eV": -2.26, "least_direct_gap_slope_with_log_volume_eV": -2.26, "hydrostatic_bulk_modulus_GPa": 57.1}, "structure": {"cell": {"a": 7.366, "b": 12.766, "c": 7.362, "beta": 109.42}, "sites": [["Cd", "4a", 0, 0.0779, 0], ["Cd", "4a", 0.0025, 0.2439, 0.5121], ["Cd", "4a", 0.0154, 0.4163, 0.0131], ["Se", "4a", 0.3802, 0.084, 0.1332], ["Se", "4a", 0.3814, 0.2524, 0.6327], ["S", "4a", 0.3809, 0.4185, 0.1338]], "relaxed_in": "r²SCAN+rVV10", "starting_structure": "a calculated one from the Alexandria database"}, "ground_state": {"method": "r²SCAN+rVV10", "program": "dft", "energy_above_hull_meV_per_atom": 3, "band_gap_eV": 1.16, "magnetic_order": "none"}, "notes_on_the_results": {"notes": ["With 2% less and more volume (steps of 0.02 in ln V), and the shape and atoms relaxed, the pressure changes by +1.19 and −1.09 GPa, which is a bulk modulus of 57.1 GPa. Each 1% of volume changes a by 0.33%, b by 0.34% and c by 0.33%, and the angles too.", "The r²SCAN+rVV10 gap changes by +45 meV when squeezed and by −46 meV when stretched, so dE/d ln V is −2.26 eV and dE/dP is 39.6 meV per GPa.", "The gap stays direct, so the least direct gap has nearly the same slope."]}, "run_times": {"this_property": ["r²SCAN+rVV10 relaxation in a fixed cell, 7 runs (12 atoms, 5×5×5 k-mesh): from 17 s (1 step) to 36 s (4 steps) on 16 vCPUs (AMD EPYC), summing to 3.4 min.", "r²SCAN+rVV10 single point with band energies, 3 runs (12 atoms, bands at 24 k-points): from 22 s to 24 s (both of those: 3×3×3 k-mesh) on 4 vCPUs (AMD EPYC), summing to 69 s.", "Together these used 58 vCPU-minutes."]}}